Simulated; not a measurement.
{"material": "amorphous SiO₂/largely crystalline HfO₂ with an oxide layer of 75% Ti and 25% Yb", "family": "dipole layers between amorphous silica and largely crystalline hafnia", "design": {"dopant": "Ti", "codopant": "Yb", "share": 25}, "added_cations_1e14_per_cm2": {"Ti": 5.44, "Yb": 1.81}, "method": "Learned potentials made this structure. NEP89 quenched the two films, and PET-MAD relaxed them, and then, with every mass set to 25 u, melted the middle of the stack at 5000 K, held it at 3200 K for 4.5 ps, cooled it to 1400 K in 9 ps and then to 100 K, and relaxed it. r²SCAN in VASP at 420 eV (PAW, Γ point, dipole correction) then relaxed it for up to 12 steps, towards 0.12 eV/Å. Atoms tagged 0 stayed where the potentials put them, and those tagged 2 moved as one body. A threshold shift is the vacuum step of a blank, which is the same stack with a layer of HfO₂, less this stack's. The learned potential is poor for open 4f shells, so it melted Lu in place of Yb, and only the DFT relaxation tells the two apart. There Yb is trivalent, with its 4f electrons held in the core, so their levels are left out of the gap. Our DFT code has no PAW file of Eu, Gd or Yb with 4f in the core, so VASP calculated these cells. The undoped ones are our DFT code's.", "check_against_measurements": "This method missed its check: for six elements, differences between mean shifts were 0.32 V off, where 0.25 was allowed and predicting no change gives 0.44. That supports a large change's direction, and not its size. The other quantities are unchecked. Measured with Ti alone, in other stacks: about +0.25 V for 1 nm of its oxide (Maeng et al., Applied Physics Letters 96, 082905, 2010). No measured shift was compared for Yb.", "limits": "There is no silicon channel, gate metal or fixed charge, and the layer was put at the interface by hand. The potentials have no explicit long-range electrostatics. PET-MAD's energies favour large dipoles more than r²SCAN's do, so it probably exaggerates differences between layers. The slab's free faces can set its gap. The melt's height is fixed by an assumed volume for each oxide, which the added thickness mostly repeats.", "note": "This is one small glass. Its step scatters from glass to glass by 0.6 to 1.2 V, depending on the layer, so only the mean of many is a prediction. A state's shares are of its weight inside VASP's PAW spheres, and another division would give other shares.", "zero_of_the_shifts": "The blank only adds HfO₂ to HfO₂, which should shift nothing, yet its vacuum step lies 0.26 ± 0.05 V from that of the stack with no layer, for an unknown cause. So the zero of these shifts is unsure by about that much, and those from the blank were mostly more negative than the measured ones. This layer's mean shift is negative from the blank and positive from the stack with no layer, so the calculation doesn't show which way it moves a threshold.", "threshold_shift_of_all_cells_V": {"mean": -0.087, "standard_error": 0.07, "cells": 126, "mean_from_the_stack_with_no_layer": 0.182}, "r2SCAN": {"vacuum_step_hafnia_less_silica_eV": -1.078, "slab_gap_eV": 2.974, "highest_filled_state_shares": {"O": 0.91, "Si": 0.0, "Hf": 0.09, "Ti": 0.0, "Yb": 0.0}, "lowest_empty_state_shares": {"O": 0.07, "Si": 0.0, "Hf": 0.02, "Ti": 0.9, "Yb": 0.01}, "threshold_shift_V": -0.617, "largest_force_left_eV_per_angstrom": 0.09, "dopants": {"Ti": {"effective_coordination_number": 4.13, "oxygen_bond_angstrom": 1.859, "share_of_its_oxygens_on_Si": 0.38, "share_of_its_oxygens_on_Hf": 0.38}, "Yb": {"effective_coordination_number": 4.74, "oxygen_bond_angstrom": 2.17, "share_of_its_oxygens_on_Si": 0.5, "share_of_its_oxygens_on_Hf": 0.4}}, "Si_O_Si_bridges": 42, "oxygens_on_one_Si": 12, "O_O_bonds": 0}, "structure_from_the_learned_potentials": {"cell_angstrom": [10.5, 10.5, 29.0], "elements": "O O O O O Si Si O O O O O O O Si O O Si O O O Si Si Si Si O O Si O O O Si O Si O O O O O O O Si O O O Si O Si O O Si Si O O Si O Si O O Si Si O O O Si O Si O O Si O Si O O O O Hf Hf O Hf Hf O O O O O O O O Hf O O Hf Hf O Hf O Hf Hf O O O Hf O Hf Hf O Hf O Hf O O O O Hf O Hf Hf O Hf O Hf O Hf O O O O O O O O O O O O O O O Hf Hf Hf O O Ti O O Ti Yb O O O O O Ti Yb Ti Ti O O O Ti O O O O O", "tags": "00010000110000011110000101110100111110010010011010111110110100111001111021121221221111122221212221111121122211212212122211121112221211222121211211111111111111111111111", "positions_angstrom": [[8.595, 2.858, 5.147], [7.49, 2.323, 7.457], [4.572, 2.184, 7.742], [10.052, 7.598, 17.954], [8.938, 7.068, 8.398], [7.246, 3.088, 6.048], [4.482, 1.883, 6.152], [7.182, 4.684, 6.331], [7.453, 3.778, 11.906], [3.101, 0.657, 9.489], [0.291, 10.341, 7.812], [3.583, 8.041, 5.695], [9.866, 8.601, 6.105], [5.073, 6.066, 6.259], [10.054, 2.414, 5.749], [10.04, 4.186, 11.471], [2.192, 4.554, 11.801], [4.239, 1.782, 9.303], [3.598, 2.909, 10.251], [5.875, 2.416, 5.468], [7.478, 7.368, 6.297], [3.532, 6.531, 6.299], [8.811, 2.454, 8.379], [6.15, 4.19, 12.787], [6.568, 6.095, 6.834], [8.552, 3.656, 9.398], [2.622, 6.478, 13.745], [3.559, 0.431, 16.835], [2.935, 6.519, 7.82], [3.576, 5.341, 9.771], [10.207, 0.818, 5.411], [3.209, 9.513, 6.283], [3.78, 9.442, 16.211], [9.997, 7.581, 13.046], [0.58, 8.859, 13.093], [2.867, 9.582, 13.668], [9.057, 1.164, 9.293], [2.65, 5.409, 5.485], [6.499, 6.269, 8.455], [5.6, 1.332, 10.084], [4.184, 0.282, 5.907], [2.167, 3.931, 6.026], [1.007, 5.478, 9.664], [8.343, 9.506, 7.924], [10.048, 2.59, 7.359], [7.702, 6.764, 9.402], [4.988, 0.096, 12.501], [9.527, 10.202, 8.821], [8.198, 5.842, 10.606], [0.786, 3.398, 5.323], [3.604, 4.31, 10.994], [1.351, 9.76, 14.288], [9.597, 9.392, 10.225], [2.382, 8.626, 10.338], [0.78, 5.182, 11.26], [2.064, 4.099, 7.661], [3.34, 9.542, 9.47], [6.318, 5.434, 13.798], [1.741, 9.798, 5.687], [8.544, 4.298, 10.864], [8.673, 8.107, 7.129], [3.147, 9.31, 7.885], [0.444, 6.625, 12.014], [4.848, 9.375, 10.159], [8.224, 9.018, 11.04], [3.262, 2.797, 5.622], [2.335, 5.307, 8.732], [7.252, 8.097, 10.147], [7.254, 10.26, 11.347], [5.675, 10.5, 11.028], [8.692, 8.196, 12.338], [0.245, 10.005, 6.221], [4.024, 2.745, 23.786], [5.161, 2.68, 20.074], [7.663, 4.582, 18.161], [1.582, 2.744, 23.847], [9.051, 0.956, 19.711], [2.732, 4.494, 23.421], [9.232, 7.993, 21.832], [9.052, 4.509, 19.716], [0.143, 6.243, 22.322], [9.272, 9.748, 23.783], [2.662, 9.697, 19.983], [2.62, 6.036, 19.619], [7.612, 8.162, 18.164], [5.139, 9.866, 20.203], [10.399, 6.312, 20.189], [9.272, 2.748, 23.785], [6.83, 2.746, 23.84], [2.73, 0.993, 23.42], [6.511, 0.996, 22.022], [5.118, 8.032, 18.358], [7.978, 4.495, 23.414], [3.891, 4.454, 19.771], [1.582, 9.742, 23.845], [0.145, 2.745, 22.316], [9.234, 1.002, 21.829], [0.967, 2.508, 18.274], [3.584, 0.873, 19.745], [7.78, 9.823, 19.989], [7.367, 0.972, 17.964], [2.354, 0.888, 17.808], [2.731, 7.992, 23.422], [0.844, 0.763, 14.355], [0.986, 6.284, 18.393], [5.393, 6.246, 22.312], [6.507, 4.496, 22.023], [7.978, 7.994, 23.414], [3.884, 3.978, 15.126], [6.478, 2.967, 18.418], [3.984, 0.996, 21.835], [5.541, 8.383, 14.183], [6.831, 6.246, 23.838], [4.024, 9.748, 23.792], [9.066, 8.108, 19.727], [3.982, 8.0, 21.835], [3.649, 7.975, 19.727], [7.981, 0.996, 23.412], [1.26, 0.994, 22.031], [0.146, 9.743, 22.316], [5.137, 6.233, 20.192], [6.452, 6.327, 18.461], [1.591, 6.076, 16.422], [5.394, 2.745, 22.313], [7.883, 6.312, 19.901], [0.089, 4.456, 18.318], [10.425, 2.681, 20.18], [1.258, 4.496, 22.035], [1.584, 6.243, 23.853], [4.027, 6.246, 23.789], [10.266, 9.738, 20.193], [6.832, 9.746, 23.84], [4.768, 0.642, 17.973], [2.641, 2.83, 19.492], [9.229, 4.501, 21.83], [3.98, 4.499, 21.832], [9.272, 6.245, 23.794], [7.921, 2.743, 19.846], [1.259, 7.99, 22.034], [6.349, 9.718, 18.609], [5.393, 9.746, 22.317], [2.183, 4.953, 14.855], [0.722, 3.87, 13.991], [6.509, 7.996, 22.023], [0.239, 2.423, 14.944], [4.126, 6.702, 15.915], [3.711, 1.272, 15.451], [5.667, 6.706, 14.981], [2.435, 7.967, 12.285], [5.772, 2.807, 13.51], [5.116, 4.591, 18.209], [1.214, 8.855, 15.614], [8.398, 9.885, 15.902], [9.639, 7.009, 14.46], [4.805, 10.027, 14.228], [8.82, 7.87, 16.222], [5.036, 2.597, 15.135], [7.715, 0.993, 15.997], [8.963, 2.139, 15.292], [6.126, 0.554, 15.028], [1.23, 3.016, 16.332], [2.658, 7.812, 16.287], [2.358, 7.928, 18.033], [10.053, 1.211, 18.034], [4.892, 4.626, 11.858], [6.901, 6.686, 16.289], [6.317, 2.739, 16.396]]}, "structure_after_r2SCAN": {"cell_angstrom": [10.5, 10.5, 29.0], "elements": "O O O O O Si Si O O O O O O O Si O O Si O O O Si Si Si Si O O Si O O O Si O Si O O O O O O O Si O O O Si O Si O O Si Si O O Si O Si O O Si Si O O O Si O Si O O Si O Si O O O O Hf Hf O Hf Hf O O O O O O O O Hf O O Hf Hf O Hf O Hf Hf O O O Hf O Hf Hf O Hf O Hf O O O O Hf O Hf Hf O Hf O Hf O Hf O O O O O O O O O O O O O O O Hf Hf Hf O O Ti O O Ti Yb O O O O O Ti Yb Ti Ti O O O Ti O O O O O", "tags": "00010000110000011110000101110100111110010010011010111110110100111001111021121221221111122221212221111121122211212212122211121112221211222121211211111111111111111111111", "positions_angstrom": [[8.595, 2.858, 5.147], [7.49, 2.323, 7.457], [4.572, 2.184, 7.742], [10.483, 7.549, 18.095], [8.938, 7.068, 8.398], [7.246, 3.088, 6.048], [4.482, 1.883, 6.152], [7.182, 4.684, 6.331], [7.488, 3.743, 11.888], [3.161, 0.615, 9.526], [0.291, 10.341, 7.812], [3.583, 8.041, 5.695], [9.866, 8.601, 6.105], [5.073, 6.066, 6.259], [10.054, 2.414, 5.749], [10.08, 4.214, 11.515], [2.262, 4.645, 11.818], [4.256, 1.783, 9.318], [3.561, 2.903, 10.25], [5.875, 2.416, 5.468], [7.478, 7.368, 6.297], [3.532, 6.531, 6.299], [8.811, 2.454, 8.379], [6.208, 4.147, 12.802], [6.568, 6.095, 6.834], [8.618, 3.662, 9.401], [2.684, 6.426, 14.013], [3.877, 0.292, 16.922], [2.935, 6.519, 7.82], [3.61, 5.32, 9.746], [10.207, 0.818, 5.411], [3.209, 9.513, 6.283], [4.022, 9.324, 16.237], [10.102, 7.601, 13.09], [0.748, 8.811, 13.184], [3.065, 9.392, 13.764], [9.045, 1.157, 9.286], [2.65, 5.409, 5.485], [6.499, 6.269, 8.455], [5.628, 1.4, 10.128], [4.184, 0.282, 5.907], [2.167, 3.931, 6.026], [1.026, 5.488, 9.681], [8.343, 9.506, 7.924], [10.048, 2.59, 7.359], [7.712, 6.756, 9.414], [5.077, -0.002, 12.473], [9.527, 10.202, 8.821], [8.22, 5.824, 10.605], [0.786, 3.398, 5.323], [3.648, 4.307, 10.987], [1.568, 9.621, 14.408], [9.659, 9.377, 10.208], [2.622, 8.554, 10.441], [0.819, 5.201, 11.28], [2.064, 4.099, 7.661], [3.453, 9.506, 9.471], [6.44, 5.381, 13.817], [1.741, 9.798, 5.687], [8.591, 4.289, 10.873], [8.673, 8.107, 7.129], [3.147, 9.31, 7.885], [0.529, 6.639, 12.049], [5.022, 9.417, 10.019], [8.306, 9.023, 11.06], [3.262, 2.797, 5.622], [2.335, 5.307, 8.732], [7.314, 8.076, 10.212], [7.351, 10.291, 11.311], [5.767, 10.515, 10.992], [8.817, 8.258, 12.379], [0.245, 10.005, 6.221], [4.463, 2.675, 23.873], [5.607, 2.617, 20.153], [8.1, 4.52, 18.241], [2.021, 2.674, 23.934], [9.488, 0.896, 19.814], [3.17, 4.424, 23.508], [9.67, 7.923, 21.919], [9.468, 4.449, 19.815], [0.582, 6.173, 22.409], [9.711, 9.679, 23.87], [3.12, 9.603, 20.037], [3.061, 5.951, 19.726], [8.034, 8.06, 18.298], [5.603, 9.825, 20.288], [10.828, 6.256, 20.307], [9.71, 2.678, 23.872], [7.269, 2.676, 23.927], [3.169, 0.924, 23.507], [6.95, 0.926, 22.109], [5.552, 7.958, 18.447], [8.416, 4.425, 23.501], [4.324, 4.376, 19.872], [2.021, 9.672, 23.932], [0.584, 2.675, 22.404], [9.673, 0.932, 21.916], [1.376, 2.461, 18.394], [4.025, 0.781, 19.829], [8.226, 9.774, 20.042], [7.699, 0.95, 18.058], [2.733, 0.846, 17.92], [3.17, 7.922, 23.51], [1.122, 0.643, 14.526], [1.406, 6.233, 18.543], [5.832, 6.176, 22.399], [6.946, 4.426, 22.11], [8.417, 7.925, 23.502], [4.059, 3.886, 15.26], [6.906, 2.924, 18.512], [4.422, 0.926, 21.922], [5.815, 8.346, 14.219], [7.27, 6.176, 23.925], [4.463, 9.678, 23.879], [9.491, 8.047, 19.84], [4.421, 7.93, 21.922], [4.085, 7.876, 19.793], [8.419, 0.926, 23.499], [1.698, 0.925, 22.118], [0.585, 9.673, 22.403], [5.576, 6.165, 20.286], [6.883, 6.251, 18.569], [1.891, 5.944, 16.568], [5.832, 2.675, 22.4], [8.317, 6.226, 20.006], [0.52, 4.399, 18.472], [10.874, 2.591, 20.285], [1.696, 4.426, 22.122], [2.023, 6.173, 23.94], [4.466, 6.176, 23.876], [10.694, 9.672, 20.297], [7.271, 9.676, 23.927], [5.123, 0.438, 18.018], [3.09, 2.769, 19.569], [9.668, 4.432, 21.917], [4.419, 4.43, 21.92], [9.711, 6.175, 23.881], [8.363, 2.681, 19.927], [1.698, 7.92, 22.121], [6.783, 9.64, 18.684], [5.832, 9.677, 22.404], [2.325, 4.779, 15.008], [0.932, 3.684, 14.057], [6.948, 7.927, 22.11], [0.475, 2.292, 15.095], [4.493, 6.629, 15.976], [3.986, 1.149, 15.531], [6.035, 6.694, 15.07], [2.576, 7.8, 12.378], [5.861, 2.765, 13.545], [5.55, 4.538, 18.316], [1.393, 8.692, 15.72], [8.516, 9.767, 16.093], [9.739, 6.985, 14.485], [5.016, 9.964, 14.239], [9.227, 7.827, 16.371], [5.246, 2.534, 15.23], [7.886, 0.928, 16.066], [9.181, 2.03, 15.401], [6.366, 0.514, 14.988], [1.516, 3.006, 16.425], [2.954, 7.653, 16.285], [2.8, 7.787, 18.084], [10.46, 1.178, 18.131], [4.935, 4.578, 11.877], [7.281, 6.634, 16.383], [6.553, 2.634, 16.5]]}, "run_times": ["melt and quench of 2 cells with the learned potential PET-MAD, 64 runs (167 atoms): 2,597 to 5,814 s each on 4 vCPUs (AMD EPYC, Intel Xeon).", "r²SCAN relaxation in VASP, 128 runs (167 atoms): 1,083 to 16,173 s each on 16 vCPUs (AMD EPYC, Intel Xeon).", "HSE06 single point in VASP, 4 runs (167 atoms): 1,856 to 2,210 s each on 16 vCPUs (AMD EPYC, Intel Xeon)."]}